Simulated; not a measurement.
{"formula": "Y2Pt2O7", "space_group": "Fd-3m", "property": "spin–orbit splittings at the band edges", "method": {"name": "r²SCAN with spin–orbit coupling", "program": "dft", "known_error": "In our tests on 11 semiconductors with no atom heavier than tellurium, r²SCAN's split-off energies were typically 5% under the measured ones (in Carrier and Wei, arXiv:cond-mat/0403409), while its gaps are usually too narrow, and its spin splittings have had only one test against measurement (Sakano et al., arXiv:1205.3005)."}, "notes": ["The bands, and so the gap, were made self-consistent with spin–orbit coupling, with no atom moved.", "The crystal has an inversion, which with time reversal keeps every level twofold, so no band's spins are split.", "Coordinates of k are in the reciprocal axes of the conventional cell.", "The remaining notes are on the crystal's structure and ground state.", "In our tests on compounds of Rh, Ir, Pd, Pt or Au with oxygen or a halogen, the gap in r²SCAN was typically 30 to 50% narrower than HSE06's, which may itself be too wide."], "values": {"r²SCAN_gap_without_the_coupling_eV": 1.82, "r²SCAN_gap_with_the_coupling_eV": 1.75, "valence_top_at": "near k = (0.92, 0, 0)", "conduction_bottom_at": "Γ", "valence_spin_splitting_meV": 0, "valence_spin_splitting_coefficient_α_eV_Å": 0, "conduction_spin_splitting_meV": 0, "conduction_spin_splitting_coefficient_α_eV_Å": 0}, "structure": {"origin_choice": 2, "cell": {"a": 10.185}, "sites": [["Y", "16c", 0, 0, 0], ["Pt", "16d", 0.5, 0.5, 0.5], ["O", "8a", 0.125, 0.125, 0.125], ["O", "48f", 0.4102, 0.125, 0.125]], "relaxed_in": "r²SCAN", "starting_structure": "a calculated one from the Materials Project"}, "ground_state": {"method": "r²SCAN", "program": "dft", "energy_above_hull_meV_per_atom": 0, "magnetic_order": "none"}, "notes_on_the_results": {"notes": ["Without the coupling, neither edge is a threefold level that lies clear of the other bands, so no split-off energy is given."]}, "run_times": {"this_property": ["r²SCAN+SOC single point with band energies (22 atoms, 4×4×4 k-mesh, with a search for the band edges over many further k-points): 11 s on 16 vCPUs (AMD EPYC)."]}}